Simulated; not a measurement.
{"formula": "SrPuF5", "space_group": "C2/c", "property": "band gap", "method": {"name": "HSE06, without phonons or spin–orbit coupling", "program": "dft", "known_error": "We have no test on such magnets, and in our tests on four magnetic dioxides of actinides HSE06 missed the measured gap by 0.3 eV on average."}, "notes": ["Spin–orbit coupling, which is left out, splits a partly filled f shell, and may change this gap markedly.", "Coordinates of k are in the reciprocal axes of the conventional cell.", "The remaining notes are on the crystal's structure and ground state.", "A partly filled 5f shell has several states in r²SCAN, and a calculation can end in one that is up to 0.1 eV per atom above the lowest, with another gap and another ranking of the magnetic orders.", "r²SCAN puts the filled 5f levels of plutonium too high and the empty ones too low, so the real gap may be much wider than r²SCAN's, as it was by 1.5 to 2 eV in our tests of three dioxides.", "r²SCAN can choose the wrong magnetic order, or give one to a crystal that really has none."], "caution": "The crystal's structure or ground state is in some doubt; see the notes after the results.", "values": {"band_gap_eV": 3.42, "gap_type": "direct", "valence_top_at": "zone-boundary point k = (0, 1, 0.5)", "conduction_bottom_at": "zone-boundary point k = (0, 1, 0.5)", "least_direct_gap_eV": 3.42, "band_gap_with_spin_orbit_eV": null}, "structure": {"cell": {"a": 4.361, "b": 16.128, "c": 5.84, "beta": 92.18}, "sites": [["Sr", "4e", 0, 0.1807, 0.25], ["Pu", "4e", 0, 0.423, 0.25], ["F", "4e", 0, 0.8672, 0.25], ["F", "8f", 0.0101, 0.3074, 0.9957], ["F", "8f", 0.2428, 0.4566, 0.609]], "relaxed_in": "r²SCAN", "starting_structure": "a calculated one, made by putting other elements into a structure from the Materials Project or the Crystallography Open Database and relaxing it with the learned potential PET-OMat"}, "ground_state": {"method": "r²SCAN", "program": "dft", "energy_above_hull_meV_per_atom": 61, "band_gap_eV": 0.64, "band_gap_with_spin_orbit_eV": 0.61, "magnetic_order": "antiferromagnetic"}, "notes_on_the_results": {"notes": ["The conduction bands are as low at the zone-boundary point k = (0, 1, 0), to within 0.01 eV.", "HSE06 with spin–orbit coupling isn't set up here for magnets. The change that the coupling makes in r²SCAN would leave a gap of 3.39 eV, but what it does to this partly filled shell there needn't hold in HSE06.", "The remaining notes are on the crystal's structure and ground state.", "The ground state's moments on plutonium are the spins alone, without the orbital moments that spin–orbit coupling brings. The real moments on plutonium, and their order, may be quite different, or they may vanish.", "Against the structure on which the magnetic orders were first compared, the lowest one's relaxation shifts atoms by up to 0.07 Å."]}, "run_times": {"this_property": ["HSE06 single point with band energies, 2 runs (14 atoms, 36 k-points, bands at 3 k-points, spin-polarised): 3.1 to 7.8 min each on 16 vCPUs (Intel Xeon).", "PBEsol+U single point, 2 runs (14 atoms, 15 k-points, spin-polarised): 21 s to 2.4 min each on 4 vCPUs (Intel Xeon).", "PBEsol+U search for the lowest filling of the orbitals (14 atoms, 15 k-points, spin-polarised, light settings): 3.7 min on 4 vCPUs (Intel Xeon).", "Together these used 3.3 vCPU-hours."]}}